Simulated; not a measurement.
{"formula": "LiSrGdS3", "space_group": "C2/m", "property": "orbital make-up of the electronic states", "method": {"name": "r²SCAN, with Löwdin's projections of the states", "program": "our DFT code", "known_error": "In our tests on 61 crystals, our DFT code and VASP agreed within 0.05 eV on a centre and 1 point on a share nine times in ten, but another choice of orbitals often changes a share by 10 to 60% of itself, and typically moves a centre by 0.1 eV, or by 0.3 for an early metal's d and 0.7 for a metal's p."}, "notes": ["Our DFT code projects the states on free atoms' orbitals, made orthogonal by Löwdin's method, and our own script averages over energy, so counts and shares are approximate.", "A shell's centre is the mean energy of the middle 80% of its filled states, over all its element's atoms, and its marks are the means around their 10% and 90% points. Its count includes its share of the bonds, so a formally empty shell has one too.", "r²SCAN puts Gd's filled 4f states about 3 eV too high, and its empty ones too low.", "Energies are from the valence-band top, and states are counted down to −12 eV, or −17 for Gd 5d and S 3p. A shell may have gaps between its marks, so its centre is a mean and needn't be a level. Weight in a distant band can pull a mark far out, and the centre too.", "The shares of the highest filled and the lowest empty state are means over any states that are degenerate with them. Those within 0.3 eV can differ, since a flatter band nearby can outweigh that state.", "The rest of the states lies in shells that aren't named, such as most elements' outer s, or in no orbital, as between the atoms. Most metals' empty p shells aren't projected on, so their neighbours' counts and shares take in part of that weight.", "The empty d shell of Sr is projected on for the shares, and not for the counts.", "The d shells of Sr and Gd are wide enough to take in part of the neighbours' states, so their weight in the filled states can be too high.", "These states are calculated without spin–orbit coupling, which would split Gd 4f.", "The remaining notes are on the crystal's structure and ground state.", "The gap in r²SCAN is typically 20 to 30% too narrow, by our tests.", "r²SCAN can choose the wrong magnetic order, or give one to a crystal that really has none."], "values": {"filled_shells": {"Gd 5d": {"electrons_per_atom": 1.8, "centre_eV": null, "lower_mark_eV": null, "upper_mark_eV": -1.2}, "Gd 4f": {"electrons_per_atom": 7.1, "centre_eV": -4.01, "lower_mark_eV": -4.1, "upper_mark_eV": -4.0}, "S 3p": {"electrons_per_atom": 5.1, "centre_eV": -1.63, "lower_mark_eV": -2.9, "upper_mark_eV": -0.4}}, "shares_within_0.3_eV_of_the_valence_band_top_percent": {"S 3p": 89, "Sr 4d": 6, "Gd 5d": 2, "Gd 4f": 1, "the rest": 3}, "shares_within_0.3_eV_of_the_conduction_band_bottom_percent": {"Gd 5d": 58, "Sr 4d": 28, "S 3p": 6, "Gd 4f": 2, "the rest": 6}, "shares_of_the_highest_filled_state_percent": {"S 3p": 91, "Sr 4d": 5, "Gd 4f": 1, "Gd 5d": 1, "the rest": 2}, "shares_of_the_lowest_empty_state_percent": {"Gd 5d": 58, "Sr 4d": 32, "S 3p": 3, "Gd 4f": 1, "the rest": 6}}, "structure": {"cell": {"a": 17.068, "b": 3.995, "c": 8.344, "beta": 104.28}, "sites": [["Li", "4i", -0.0003, 0, 0.7006], ["Sr", "4i", 0.3667, 0, 0.9348], ["Gd", "4i", 0.3344, 0, 0.4103], ["S", "2a", 0, 0, 0], ["S", "2d", 0, 0.5, 0.5], ["S", "4i", 0.1669, 0, 0.3581], ["S", "4i", 0.1751, 0, 0.8175]], "relaxed_in": "r²SCAN", "starting_structure": "a calculated one from the Open Quantum Materials Database"}, "ground_state": {"method": "r²SCAN", "program": "our DFT code", "energy_above_hull_meV_per_atom": 0, "magnetic_order": "antiferromagnetic"}, "notes_on_the_results": {"notes": ["Part of Gd 5d lies far down, among the s bands, which pull its lower mark down to −11.5 eV, and can pull its centre too, which comes out at −3.32 eV, so neither is given as a value."]}, "run_times": {"this_property": ["Our DFT code, r²SCAN single point with density of states, 2 runs (12 atoms, 147 k-points, 1,372-point k-mesh for the density of states, spin-polarised): 2.5 to 6.1 min each on 16 vCPUs.", "Of these, the runs added for the analysis of the shells (methods run: r²SCAN) used 40 vCPU-minutes.", "Of these, the runs added for the analysis of the band edges (methods run: r²SCAN) used 98 vCPU-minutes.", "A calculation may also rest on runs that weren't added for it."]}}